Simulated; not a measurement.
{"formula": "BaCuInF7", "space_group": "C2/c", "property": "magnetic ground state among collinear orders", "method": {"name": "r²SCAN+U (U = 3 eV on Cu)", "program": "dft", "known_error": "It can choose the wrong order, or give one to a crystal that really has none, and on three antiferromagnets of divalent Cu in our tests, r²SCAN with a U made the strongest coupling 1.3 to 1.9 times the measured one. Its competing phases and elements may have used one too. Put on one zero, their energies agreed within 0.13 meV per atom in nine of ten, but about one magnetic run in fifty ended in another state."}, "notes": ["The moments are spins alone, and a site's is that within a sphere whose radius is about 0.4 of its atom's shortest bond.", "A label such as F2 counts that element's sites, in the structure's order.", "In our tests on five chlorides and bromides, the gap in r²SCAN with a U was up to 1.5 eV too narrow. We have tested no fluoride, whose gap may be several eV too narrow."], "caution": "Some of these results are doubtful; see the notes after them.", "values": {"magnetic_order": "ferromagnetic", "kind_of_order_is_decided_in_this_method": false, "net_moment_μB_per_formula_unit": 1.0, "magnetisation_T": 0.082, "site_moments_μB": {"Cu": 0.79, "F2": 0.05, "F4": 0.04}, "list_of_orders": [{"order": "spins opposed in all of the Cu–Cu pairs at 3.95 Å, none at 6.16 Å and all at 6.78 Å", "energy_meV_per_magnetic_atom": -0.2}, {"order": "spins opposed in half of the Cu–Cu pairs at 3.95 Å, half at 6.16 Å and all at 6.78 Å", "energy_meV_per_magnetic_atom": -0.2}, {"order": "spins opposed in none of the Cu–Cu pairs at 3.95 Å, all at 6.16 Å and all at 6.78 Å", "energy_meV_per_magnetic_atom": -0.1}, {"order": "parallel spins", "energy_meV_per_magnetic_atom": 0}]}, "structure": {"cell": {"a": 9.596, "b": 9.586, "c": 7.736, "beta": 127.08}, "sites": [["Ba", "4e", 0, 0.3887, 0.25], ["Cu", "4c", 0.25, 0.25, 0], ["In", "4a", 0, 0, 0], ["F", "4e", 0, 0.8992, 0.25], ["F", "8f", 0.1159, 0.3845, 0.0106], ["F", "8f", 0.1422, 0.1527, 0.4948], ["F", "8f", 0.2265, 0.1222, 0.1816]], "relaxed_in": "r²SCAN+U (U = 3 eV on Cu)", "starting_structure": "a calculated one from the Materials Project"}, "ground_state": {"method": "r²SCAN+U", "program": "dft", "energy_above_hull_meV_per_atom": 9}, "notes_on_the_results": {"notes": ["By their coarse meshes of k-points, the list's energies can be several meV off.", "The lowest orders that were compared lie within 1 meV per magnetic atom of each other, so in this method the crystal would order only below about 10 K, if at all, unless other pairs of spins couple more strongly.", "The magnetic order is undecided, since the lowest states are too close to rank with confidence. One of them has opposed spins and no net moment, and the values are for another.", "No state is clearly lower than this one, of those found from seven collinear starts. The list's distances and energies, per Cu, are from rougher runs with fewer k-points, on the structure relaxed from parallel spins. With the full k-points, and relaxed only where that promised a gain, the best other state lies 0.2 meV per Cu lower. That is so slight that parallel spins are shown by convention. The gap depends on the order: in r²SCAN+U and on the same k-points, another state, with opposed spins and no net moment, has a gap that is 0.13 eV wider. The list leaves out further states, from 0.0 up.", "The electrons with a U may settle in several states, and this is the lowest that a search found in this cell."]}}